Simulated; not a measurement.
{"formula": "Re2O5(SO4)2", "space_group": "Pbcm", "property": "band gap", "method": {"name": "HSE06, without phonons or spin–orbit coupling, but for the values that name the coupling", "program": "dft", "known_error": "In our tests on 25 oxides of early transition metals to which it gave 2 to 4 eV, HSE06 missed the measured gap, mostly an edge of absorption, by 0.4 eV on average, and was usually too wide."}, "notes": ["The change that spin–orbit coupling makes to the gap is from HSE06 made self-consistent with it.", "HSE06's band edges weren't searched for again with the coupling, so its gap with that may really be narrower."], "caution": "The crystal's structure or ground state is in some doubt; see the notes after the results.", "values": {"band_gap_eV": 3.69, "gap_type": "direct", "valence_top_at": "Γ", "conduction_bottom_at": "Γ", "least_direct_gap_eV": 3.69, "band_gap_with_spin_orbit_eV": 3.58, "least_direct_gap_with_spin_orbit_eV": 3.58}, "structure": {"cell": {"a": 7.062, "b": 7.145, "c": 16.888}, "sites": [["Re", "8e", 0.233, 0.1577, 0.1021], ["S", "4c", 0.643, 0.25, 0], ["S", "4d", 0.2627, 0.872, 0.25], ["O", "4c", 0.1916, 0.25, 0], ["O", "4d", 0.0608, 0.8775, 0.25], ["O", "4d", 0.3647, 0.7016, 0.25], ["O", "8e", 0.0049, 0.1151, 0.1239], ["O", "8e", 0.2322, 0.6094, 0.5361], ["O", "8e", 0.2755, 0.1421, 0.6503], ["O", "8e", 0.3397, 0.5075, 0.6792], ["O", "8e", 0.4763, 0.6569, 0.0605]], "relaxed_in": "r²SCAN+rVV10", "starting_structure": "a measured one from the Crystallography Open Database"}, "ground_state": {"method": "r²SCAN+rVV10", "program": "dft", "energy_above_hull_meV_per_atom": 0, "band_gap_eV": 2.6, "band_gap_with_spin_orbit_eV": 2.49, "magnetic_order": "none"}, "notes_on_the_results": {"notes": ["The remaining notes are on the crystal's structure and ground state.", "The ground state's band edges weren't searched for again with spin–orbit coupling, so its gap with that may be too wide."]}, "run_times": {"this_property": ["HSE06 single point with band energies (68 atoms, 12 k-points, bands at 8 k-points): 76 s on 32 vCPUs (Intel Xeon).", "HSE06 single point (68 atoms, 9 k-points): 31 s on 32 vCPUs (Intel Xeon).", "HSE06+SOC single point (68 atoms, 9 k-points): 5.7 min on 32 vCPUs (Intel Xeon).", "Together these used 4.0 vCPU-hours."]}}